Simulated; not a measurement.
{"formula": "AgTeSe2", "space_group": "I4/mmm", "property": "electric field gradients and quadrupole couplings", "method": {"name": "r²SCAN", "program": "dft", "known_error": "In our tests on 74 crystals, 83 quadrupole couplings of various elements lay typically 10% from the measured ones, and within 25% four times in five, though small ones can be far off."}, "notes": ["Spin–orbit coupling is left out, which can move the gradients at and beside Te. In our tests it moved some heavy elements' by next to nothing, and Bi's in Bi₂Se₃ by over half."], "caution": "Some of these results are doubtful; see the notes after them.", "structure": {"cell": {"a": 5.773, "c": 5.65}, "sites": [["Ag", "2a", 0, 0, 0], ["Te", "2b", 0, 0, 0.5], ["Se", "4c", 0, 0.5, 0]], "relaxed_in": "r²SCAN", "starting_structure": "a calculated one from the Alexandria database"}, "values": {"sites": null}, "ground_state": {"method": "r²SCAN", "program": "dft", "energy_above_hull_meV_per_atom": 68, "magnetic_order": "none"}, "notes_on_the_results": {"notes": ["The gradients are for atoms at rest. Vzz is the tensor's principal value of largest size, in 10²¹ V/m², and η its asymmetry. None is given as a value, since a gradient at Ag didn't settle.", "The gradient at Ag didn't settle, since its Vzz of about 0.00 changes by 0.06 on a coarser mesh of k-points.", "Vzz at other sites: Te −44.2, Se −30.0.", "At another element's site that isn't called unsure, a coarser mesh of k-points may change the gradient by up to a quarter, or by 0.04 × 10²¹ V/m² where it is small.", "The remaining notes are on the crystal's structure and ground state.", "Another structure of this formula, one from Alexandria in space group P4/mmm, lies 18 meV per atom below the crystal."]}, "run_times": {"this_property": ["r²SCAN single point with electric field gradients (4 atoms, 10,976 k-points): 11 s on 16 vCPUs (AMD EPYC).", "r²SCAN single point with electric field gradients (4 atoms, 4,000 k-points): 33 s on 4 vCPUs (Intel Xeon).", "Together these used 5.1 vCPU-minutes."]}}